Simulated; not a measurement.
{"formula": "BeO", "space_group": "P6_3mc", "property": "a dopant's or impurity's charge states, levels and formation energy", "of": {"defect": "K on Be's site"}, "series": ["Guests on Be's site in BeO (P6_3mc)", "K on Be's site in different crystals"], "results": {"r²SCAN": {"method": {"name": "r²SCAN supercell at one k-point, searched from several starting structures in PBEsol, corrected for its size, and set against HSE06's band edges, with the energies of the states that are stable or nearly so from a larger supercell of 224 atoms", "program": "VASP 6.6.1 for the supercells and the alignment of the band edges, and our DFT code for the host's permittivities, gap in HSE06 and competing phases, with our own scripts for the search, the relaxations and the size correction", "known_error": "As it's run here, 23 levels of single acceptors were 0.20 eV from measured ones on average, or 48% of their mean depth, and mostly too deep. It gave no value for 1 more, which may be the harder ones. The tests of the method as it's run here weren't blind: the calculation, and our rules for which values count, were refined after results on those cases had been seen, though nothing was fitted to them. With earlier builds and no larger supercell, a blind test missed our pass mark on 15 acceptors, whose depths were 0.20 eV from measured ones on average (75% of the mean depth), and mostly too large. Localised holes have come out as much as 0.8 eV too deep, which for Zn in Ga₂O₃ was 108% of the measured depth. Formation energies were checked only for 8 interstitial 3d metals in Si, and were 0.43 eV (16%) from measured ones on average, and mostly too low.", "formation_energies": "They are VASP's, all lowered by 0.02 eV, which is our DFT code's difference from it on single points at a charge of −1, each with its own elements. That is because VASP's PAW files here are lighter."}, "values": {"host_band_gap_in_HSE06_eV": 9.56, "stable_charges": [0, -1], "further_charges_may_be_stable": true, "transition_levels": [{"charges": "0/-1", "rests_on": "the carrier's orbital in the distorted cell without it, which avoids self-interaction", "above_valence_band_eV": 2.67, "below_conduction_band_eV": 6.9, "kind": "hole localised at the defect"}], "formation_energy_with_fermi_level_at_valence_band_top_eV": {"0": 6.41, "-1": 9.07}, "formation_energy_with_fermi_level_in_mid_gap_eV": 4.29, "growth_for_these_energies": {"favours_the_defect": "most", "chemical_potentials_from_elements_at_0_K_eV": {"K": -1.59, "Be": -4.85}, "in_equilibrium_with": ["O₂ gas at 1000 K and 1 bar", "solid K₄Be₃O₅ from the Materials Project"]}, "unpaired_electrons": {"0": 1, "-1": 0}, "capture_of_a_carrier": {"charge_before": 0, "captures": "electron", "zero_phonon_line_eV": 6.9, "relaxation_energy_eV": 1.41, "mean_phonon_energy_meV": 101, "huang_rhys_factor": 13.9, "classical_barrier_to_nonradiative_capture_eV": 5.37, "emission_peak_if_radiative_eV": 5.5, "emission_width_at_300_K_eV": 0.91}}, "bader_charges": {"method": "Bader's partition of r²SCAN's density in our DFT code, on VASP's structures and spins, in units of e. They are usually much smaller than formal charges.", "by_the_cell's_charge": {"−1": {"guest": 0.73, "atom_that_it_replaces": 1.76, "nearest_neighbours": [{"element": "O", "count": 4, "mean_charge": -1.71, "in_the_perfect_crystal": -1.76}]}}}, "second_code": {"method": "Our DFT code repeated the stable states in r²SCAN as single points on VASP's structures and spins, with its own PAW files and its own energies of the elements. It then searched each for a lower electronic state, with the spin free and the atoms held. The structures, the band edges, any change in a larger supercell and any hydrogen-like estimate are taken from the first calculation, so those aren't checked. For a localised carrier only the closed shell at its structure was repeated, since its energy is taken from that.", "levels_above_valence_band": {"(0/−1)": {"VASP_eV": 2.67, "dft_eV": 2.63, "difference_as_percent_of_the_gap": -0.3}}, "formation_energy_from_the_elements_in_mid_gap": {"VASP_eV": 7.56, "dft_eV": 7.55, "difference_as_percent": -0.2}, "search_by_charge": {"−1": "It found no state more than 0.05 eV lower."}}}, "HSE06": {"method": {"name": "HSE06 supercell at one k-point, with the atoms relaxed from where r²SCAN left them after a search in PBEsol, and from its own state with a further hole, and corrected for its size, with r²SCAN's changes of energy in a larger supercell of 224 atoms", "program": "Our DFT code, after the semilocal runs in VASP 6.6.1, with our own scripts for the search, the relaxations and the size correction", "known_error": "As it's run here, 22 levels of single acceptors were 0.12 eV from measured ones on average, or 29% of their mean depth. It gave no value for 2 more, which may be the harder ones. The tests of the method as it's run here weren't blind: the calculation, and our rules for which values count, were refined after results on those cases had been seen, though nothing was fitted to them. It usually binds a localised hole less deeply than the study in r²SCAN does."}, "values": {"host_band_gap_eV": 9.56, "stable_charges": [1, 0, -1], "further_charges_may_be_stable": true, "transition_levels": [{"charges": "+1/0", "above_valence_band_eV": 0.95, "below_conduction_band_eV": 8.62}, {"charges": "0/-1", "above_valence_band_eV": 1.61, "below_conduction_band_eV": 7.95}], "capture_of_a_carrier": {"charge_before": 0, "captures": "electron", "zero_phonon_line_eV": 7.95, "relaxation_energy_eV": 1.44, "mean_phonon_energy_meV": 100, "huang_rhys_factor": 14.4, "classical_barrier_to_nonradiative_capture_eV": 7.34, "emission_peak_if_radiative_eV": 6.51, "emission_width_at_300_K_eV": 0.92}}}, "DD-RSH-CAM": {"method": {"name": "DD-RSH-CAM supercell at one k-point, with the atoms relaxed from where r²SCAN left them after a search in PBEsol, and corrected for its size, with r²SCAN's changes of energy in a larger supercell of 224 atoms", "program": "Our DFT code, after the semilocal runs in VASP 6.6.1, with our own scripts for the search, the relaxations and the size correction", "known_error": "As it's run here, 20 levels of single acceptors were 0.53 eV from measured ones on average, or 122% of their mean depth, and mostly too deep. We count that as a miss. It gave no value for 4 more, which may be the harder ones. The tests of the method as it's run here weren't blind: the calculation, and our rules for which values count, were refined after results on those cases had been seen, though nothing was fitted to them. Localised holes have come out over 1 eV too deep, which for Li in MgO is over 150% of the measured depth."}, "values": {"host_band_gap_eV": 11.66, "stable_charges": [2, 1, 0, -1], "further_charges_may_be_stable": true, "transition_levels": [{"charges": "+2/+1", "above_valence_band_eV": 1.91, "below_conduction_band_eV": 9.75}, {"charges": "+1/0", "above_valence_band_eV": 2.69, "below_conduction_band_eV": 8.97}, {"charges": "0/-1", "above_valence_band_eV": 3.15, "below_conduction_band_eV": 8.51}], "capture_of_a_carrier": {"charge_before": 0, "captures": "electron", "zero_phonon_line_eV": 8.51, "relaxation_energy_eV": 1.6, "mean_phonon_energy_meV": 102, "huang_rhys_factor": 15.8, "classical_barrier_to_nonradiative_capture_eV": 7.44, "emission_peak_if_radiative_eV": 6.91, "emission_width_at_300_K_eV": 0.97}}}}, "agreement": "The functionals r²SCAN, HSE06 and DD-RSH-CAM agree that this defect can turn negative (an acceptor level), but not on whether it can also turn positive (a donor level): in r²SCAN it is stable at a charge of 0 and −1; in HSE06 at +1, 0 and −1; in DD-RSH-CAM at +2, +1, 0 and −1. A level counts here however deep it is, and needn't dope the crystal. In r²SCAN and HSE06 a state at a disputed charge isn't counted, so that difference may not be real. Further charges may be stable in each. Of the levels that can be compared, (+1/0) differs most: HSE06 and DD-RSH-CAM put it 10% and 23% of the way up their gaps, and differ by 13% of the gap. These results aren't independent: the hybrids start from r²SCAN's structures and spins, from each other's, or from their own with a further hole, and try no other charge, and r²SCAN takes HSE06's band edges.", "formation_energy_from_the_elements_in_mid_gap": {"about": "The guest comes from its element at 0 K, and any atom that it replaces returns to its own, so no compound limits their chemical potentials. The Fermi level is in the middle of HSE06's gap, and each method has its own lowest charge there. The elements have r²SCAN's structures and magnetic orders in each method, but for weak moments and moves worth under 0.05 eV, and any change that r²SCAN found in a larger supercell is added in each, unless the notes on HSE06 say otherwise. Unless it's noted otherwise, the r²SCAN and rev-vdW-DF2 values are VASP's, shifted by our DFT code's difference from it on single points in r²SCAN. The HSE06 value comes from the same code and supercells as its levels, with no dispersion forces. The rev-vdW-DF2 value comes from single points in VASP on r²SCAN's structures and spins, at each charge within 0.5 eV of the lowest in r²SCAN. HSE06's and rev-vdW-DF2's formation energies haven't been checked against measurements.", "r²SCAN": {"program": "VASP, shifted towards our DFT code", "charge": -1, "energy_eV": 7.55}, "HSE06": {"program": "our DFT code", "charge": -1, "energy_eV": 7.5, "by_charge_with_fermi_level_at_valence_band_top_eV": {"+1": 9.72, "0": 10.66, "−1": 12.28}}, "rev-vdW-DF2": {"program": "VASP, shifted towards our DFT code", "charge": -1, "energy_eV": 7.45}, "agreement": {"on_the_sign": "they agree", "spread_eV": 0.1, "spread_as_percent_of_the_mean_size": 1}}, "explaining_quantities": {"about": "These are for the first supercell, and the charges that came out stable, except those whose energy is only an estimate. Each functional relaxes from the last one's structure, and stops once it's predicted to gain under 8 meV more (16 in r²SCAN, after its first step), so distances may be a few hundredths of an Å off its own minimum, or still the last one's. One k-point can split bonds that should be equal, by as much as 6% for a soft centre in a narrow gap, and so a splitting of that size doesn't show a real distortion. A guest's move off its site may be false too. Orbitals are Kohn–Sham ones at the supercell's one k-point, which misses the band edges, and count from that functional's own valence-band top with no correction for the cell's charge, so they aren't transition levels. The nearest atoms needn't all be bonded.", "host_band_edges_on_r²SCAN's_structure_with_the_mean_potentials_aligned": {"r²SCAN": {"valence_band_top_eV": 0.0, "conduction_band_bottom_eV": 8.57}, "HSE06": {"valence_band_top_eV": -0.89, "conduction_band_bottom_eV": 8.67}}, "host_static_permittivity_in_r²SCAN_principal_values": [6.7, 6.7, 7.5], "r²SCAN": {"moments_and_shares": "within VASP's atomic spheres", "nearest_atoms_of_the_replaced_atom_Å": {"O": [1.64, 1.64, 1.64, 1.65]}, "by_charge": {"0": {"nearest_atoms_Å": {"O": [2.07, 2.16, 2.18, 2.19]}, "guest_off_its_site_Å": 0.19, "largest_move_of_a_host_atom_Å": 0.61, "percent_of_the_trapped_carrier_on_the_guest": 16}, "-1": {"no_atom_moved_in_this_functional": true, "nearest_atoms_Å": {"O": [2.16, 2.16, 2.17, 2.17]}, "guest_off_its_site_Å": 0.08, "largest_move_of_a_host_atom_Å": 0.59, "the_cell's_moment_μB": 0, "highest_filled_orbital": {"eV": 0.99, "percent_on_the_guest": 10}, "lowest_empty_orbital": {"eV": 9.12, "percent_on_the_guest": 4}}}}, "HSE06": {"moments_and_shares": "Hirshfeld's and Voronoi's, in our DFT code", "nearest_atoms_of_the_replaced_atom_Å": {"O": [1.64, 1.64, 1.64, 1.65]}, "by_charge": {"+1": {"nearest_atoms_Å": {"O": [2.11, 2.12, 2.16, 2.2, 2.61]}, "guest_off_its_site_Å": 0.18, "largest_move_of_a_host_atom_Å": 0.57, "the_cell's_moment_μB": 2, "moment_on_the_guest_μB": 0.12, "highest_filled_orbital": {"eV": 0.51, "percent_on_the_guest": 5}, "lowest_empty_orbital": {"eV": 1.93, "percent_on_the_guest": 6}}, "0": {"nearest_atoms_Å": {"O": [2.08, 2.16, 2.18, 2.18]}, "guest_off_its_site_Å": 0.2, "largest_move_of_a_host_atom_Å": 0.62, "the_cell's_moment_μB": 1, "moment_on_the_guest_μB": 0.07, "highest_filled_orbital": {"eV": 0.68, "percent_on_the_guest": 6}, "lowest_empty_orbital": {"eV": 2.35, "percent_on_the_guest": 8}}, "-1": {"nearest_atoms_Å": {"O": [2.16, 2.18, 2.18, 2.18]}, "guest_off_its_site_Å": 0.09, "largest_move_of_a_host_atom_Å": 0.6, "the_cell's_moment_μB": 0, "highest_filled_orbital": {"eV": 0.87, "percent_on_the_guest": 6}, "lowest_empty_orbital": {"eV": 10.11, "percent_on_the_guest": 1}}}}, "DD-RSH-CAM": {"moments_and_shares": "Hirshfeld's and Voronoi's, in our DFT code", "nearest_atoms_of_the_replaced_atom_Å": {"O": [1.64, 1.64, 1.64, 1.65]}, "by_charge": {"+2": {"nearest_atoms_Å": {"O": [2.11, 2.13, 2.13, 2.18]}, "guest_off_its_site_Å": 0.17, "largest_move_of_a_host_atom_Å": 0.54, "the_cell's_moment_μB": 1, "moment_on_the_guest_μB": 0.06, "highest_filled_orbital": {"eV": 0.17, "percent_on_the_guest": 4}, "lowest_empty_orbital": {"eV": 5.07, "percent_on_the_guest": 7}}, "+1": {"nearest_atoms_Å": {"O": [2.1, 2.1, 2.17, 2.18]}, "guest_off_its_site_Å": 0.17, "largest_move_of_a_host_atom_Å": 0.57, "the_cell's_moment_μB": 2, "moment_on_the_guest_μB": 0.12, "highest_filled_orbital": {"eV": 0.41, "percent_on_the_guest": 5}, "lowest_empty_orbital": {"eV": 5.18, "percent_on_the_guest": 7}}, "0": {"nearest_atoms_Å": {"O": [2.07, 2.17, 2.17, 2.18]}, "guest_off_its_site_Å": 0.18, "largest_move_of_a_host_atom_Å": 0.59, "the_cell's_moment_μB": 1, "moment_on_the_guest_μB": 0.07, "highest_filled_orbital": {"eV": 0.56, "percent_on_the_guest": 5}, "lowest_empty_orbital": {"eV": 5.51, "percent_on_the_guest": 9}}, "-1": {"nearest_atoms_Å": {"O": [2.16, 2.17, 2.18, 2.18]}, "guest_off_its_site_Å": 0.09, "largest_move_of_a_host_atom_Å": 0.6, "the_cell's_moment_μB": 0, "highest_filled_orbital": {"eV": 0.76, "percent_on_the_guest": 6}, "lowest_empty_orbital": {"eV": 12.26, "percent_on_the_guest": 1}}}}}, "structure": {"host": {"relaxed_in": "r²SCAN", "relaxed_by": "our DFT code", "cell": {"a": 2.691, "c": 4.371}, "sites": [["Be", "2b", "1/3", "2/3", 0], ["O", "2b", "1/3", "2/3", 0.3777]], "starting_structure": "a measured one from the Crystallography Open Database"}, "defect_in_r²SCAN": {"supercell_vectors_Å": [[6.727, 6.991, 0.0], [-2.691, 9.321, 0.0], [4.036, 2.33, 8.741]], "the_16_nearest_atoms_from_the_guest_by_charge_Å": {"0": [["O", 0.02, 1.94, -0.71], ["O", 0.01, -0.21, 2.15], ["O", 1.7, -1.18, -0.68], ["O", -1.7, -1.2, -0.67], ["O", 0.0, -0.17, -2.65], ["Be", 0.01, 1.36, 2.31], ["Be", 1.47, 2.26, 0.02], ["Be", -1.43, 2.29, 0.02], ["Be", -2.76, -0.25, -0.03], ["Be", 0.01, 1.45, -2.37], ["Be", 2.77, -0.26, -0.02], ["Be", -1.42, -1.02, -2.2], ["Be", 1.44, -1.02, -2.21], ["Be", -1.36, -0.99, 2.29], ["Be", 1.36, -0.99, 2.29], ["Be", 1.4, -2.56, -0.03]], "-1": [["O", -0.02, 0.01, 2.16], ["O", 1.74, -1.01, -0.79], ["O", -0.02, 2.02, -0.78], ["O", -1.76, -1.0, -0.77], ["Be", 1.35, -0.79, 2.24], ["O", -0.02, 0.0, -2.73], ["Be", -0.02, 1.59, 2.24], ["Be", -1.4, -0.78, 2.23], ["Be", 1.4, -2.37, -0.11], ["Be", 1.33, 2.41, -0.11], ["Be", 2.76, -0.05, -0.1], ["Be", -1.46, -2.37, -0.1], ["Be", -2.78, -0.03, -0.11], ["Be", -1.36, 2.43, -0.1], ["Be", -1.44, -0.81, -2.28], ["Be", -0.02, 1.65, -2.29]]}}}, "notes": {"on all the methods": ["Charges from +3 to −1 were calculated, in a supercell of 104 atoms whose images lie 9.7 Å apart. There, at one mean-value k-point, away from Γ, VASP relaxed 45 defect structures with PBEsol, and then, with r²SCAN, the best at each charge that the defect held. A relaxation stops, often at its first step in the second functional, once it is predicted to gain under 4 meV more in the first or 8 meV in the second (16 after its first step), and that gain is counted. One that runs out of steps may have up to 50 meV left. The size correction (after Kumagai and Oba) uses a static permittivity of 6.7 to 7.5 by axis. Of the structures in PBEsol, 20 began from random distortions, at charges of +2, +1 and −1, and one of these came to no usable end. Where PBEsol left other forms near the best there, the lowest few were relaxed in r²SCAN too. Last, two in PBEsol began from the best structure of a nearby charge. That stage found no clearly lower state that is counted.", "Only the nearest neighbours are listed, so longer bonds may be left out.", "Every value leaves out spin–orbit coupling, which in r²SCAN hardly changes the host's gap.", "The host was relaxed with its symmetry kept. On a coarser k-mesh that both codes took, VASP's gap with the supercell's PAW files differs from our DFT code's in HSE06 by +0.000 eV (+0.0%), and in DD-RSH-CAM by −0.006 eV (−0.1%).", "DD-RSH-CAM's share of exact exchange comes from the electronic permittivity in r²SCAN, and wasn't made self-consistent. Fitted to the screening in the random-phase approximation on r²SCAN's bands, its inverse range is 1.55 Å⁻¹.", "The search can still miss a lower structure. In 91 settled defects of a random sample, twelve further random starting structures at each charge that they held lowered the least energy at some Fermi level by over 0.1 eV in 11, in r²SCAN's first supercell. The median of those falls was 0.4 eV (17% of the gap), and the largest 1.9 eV. Counting unstable charges too, 27 of 424 states fell by over 0.1 eV. This record's values include no such further random structures.", "To scale any error here, 0.1 eV is 1% of this crystal's gap in HSE06. The tests and other runs of ours that the methods' notes cite mostly used earlier builds of the programs."], "on r²SCAN": ["Aligned by the mean electrostatic potential, HSE06's valence-band top lies 0.89 eV below r²SCAN's, and its conduction-band bottom 0.10 eV above r²SCAN's, whose gap is 8.57 eV with the supercell's settings. Unless it is said below, a deep level stays put while those edges move, so its depth changes by that edge's shift.", "With r²SCAN, VASP also relaxed the states that are stable or nearly so in a larger supercell, of 224 atoms whose images lie 12.5 Å apart, and corrected them likewise. That changed their energies by −0.12 eV at 0 with the hole trapped, −0.15 eV at 0 with the hole trapped in another way and −0.24 eV at −1. The results include those changes, while the structures are the first cell's. Any other charge takes the change of the nearest one that was repeated without a trapped carrier. Counting from the valence-band top, the first cell alone gave (0/−1) at 2.78 eV. A still larger cell might move (0/−1) and the formation energy by up to as much again, either way.", "At the level (0/−1) the hole is localised on a single O (one with 3 Be and 1 K neighbours). Its energy is taken from the orbital that it empties, in the distorted cell with that orbital filled, since r²SCAN would spread it out, and moves with the valence-band top from r²SCAN to HSE06. It isn't known whether the defect can turn positive, since no starting structure put a second hole into the first one's distortion.", "At a charge of −1, it has 4 O at 2.16 Å, where Be had 4 O at 1.64 Å. At a charge of 0 the defect has the localised hole. 67% of its orbital is on one O, with 16% on one K and 6% on another O nearby. The first O's 3 bonds to Be, of 1.56 Å, lengthen by between 0.09 and 0.17 Å, and its bond to K, of 2.17 Å, shortens by 0.10 Å.", "At a charge of 0 the defect can capture an electron from the conduction-band bottom, which frees 6.90 eV. The atoms then move, by 1.7 amu^½ Å in mass-weighted distance, and give 1.41 eV to phonons, so the emission peaks at 5.50 eV. That relaxation includes its change of −0.02 eV from the first supercell to the larger one in r²SCAN, since that cell changed the two charges' energies unequally. Of the first supercell's 1.43 eV, 0.43 eV is the correction for the cell's size, mostly for the ions' polarisation beyond it. The motion and its forces are only those within the cell. By the forces that set off that motion, the phonons' mean energy is 101 meV, and so the Huang–Rhys factor is 14. That makes the band 0.89 eV wide at half its height in the cold, and 0.91 eV at 300 K. The two states' parabolas cross 5.4 eV up, which is the classical barrier to capture without light. Any error in HSE06's gap passes into these energies. Stiff modes rule the phonons' mean energy, so the Huang–Rhys factor is a lower bound. In our tests of an earlier version of this method in GaN, emission peaks were 0.15 to 0.9 eV too low, or 4 to 26% of its gap.", "At a charge of +1, r²SCAN's own state would be stable. It is left out, since this method can't put a further hole's energy on the same footing as the trapped first one's, so the defect may well turn positive.", "These further numbers aren't settled. States at a charge of +2 and +1 aren't counted, since this method can't put a further, loosely held hole on the same footing as the trapped first one. If they are counted, then by r²SCAN's own states, at +3, +2, +1, 0 and −1, without the trapped one, (+2/+1) lies 0.56 eV above the valence-band top, and (+1/0) lies 1.34 eV above the valence-band top.", "By this method a hole also traps itself in the perfect crystal, by 0.62 eV, so no more than the rest of its depth binds it to the defect.", "With the Fermi level at the valence-band top, the formation energy is 7.72 eV at a charge of +3. By these runs that charge is never stable, and in a larger cell the defect may not keep it.", "O₂ is taken as no richer than at 1000 K and 1 bar, and all else is at 0 K. With the Fermi level less than 0.50 eV below the conduction-band bottom its energy is below zero, so it would form until it had pushed the Fermi level back.", "The supercell's shape and volume were held, and the strain around this K reaches its images, so the formation energies may be too high or too low.", "HSE06 often makes so wide a gap too narrow, by a few tenths of an eV or, in the widest, by over 2 eV, so levels may lie further from one edge or both than is given, and one just inside the true gap may be missed. The edges' error also passes into the formation energies of charged states, and of those with a shallow or localised carrier.", "The chemical potentials rest on energies at 0 K in r²SCAN, by our DFT code, of the elements, the host and any competing phases, each relaxed within its symmetry and searched for lower magnetic states in small cells. Those phases were picked from lists of known and predicted crystals by earlier calculations and learned potentials' estimates, so one may have been missed. Unmeasured cells that seem to be only the host with a little of the guest weren't counted."], "on HSE06": ["Our DFT code then relaxed the perfect cell and seven of the defect's structures in HSE06, on the same lattice. The perfect cell's atoms hardly moved. The valence-band top and the gap of 9.56 eV are HSE06's by our DFT code for the crystal's own cell, whose atoms were relaxed likewise, but on a k-mesh and with its symmetry kept. That hardly changed the gap.", "At each structure's end our DFT code searched for a lower electronic state, with the net spin free. The atoms were held in that search, so it can miss a state that is lower only once they have moved. For the states that count it found none more than 0.03 eV lower.", "At a charge of +1 the defect was also relaxed from this hybrid's state at a charge of 0, with a further hole put on another O nearby, which gave the state that counts, whose gain on relaxing is from there. It takes the larger supercell's change at 0, whatever is said of its own charge.", "With r²SCAN, VASP also relaxed the states that are stable or nearly so in a larger supercell, of 224 atoms whose images lie 12.5 Å apart, and corrected them likewise. That changed their energies by −0.12 eV at 0 and −0.24 eV at −1. HSE06 wasn't run in that cell, and its energies at those charges are given the same changes. A still larger cell might move a level by up to as much again, either way. Any other charge takes the change of the nearest one that was repeated without a trapped carrier. Where its own hole is spread and not trapped, that state takes the change of the one without it.", "As the Fermi level rises through the gap, the defect's charge goes from +1 to 0, then −1. (+1/0) lies 0.95 eV above the valence-band top and 8.62 eV below the conduction-band bottom. (0/−1) lies 1.61 eV above the valence-band top and 7.95 eV below the conduction-band bottom.", "Counting from the valence-band top, the study from r²SCAN's energies, in the same gap, has (0/−1) at 2.66 eV. That study's energy at a charge of 0 isn't plain r²SCAN's, whose self-interaction tends to spread a carrier. The trapped hole's energy is taken from its orbital, as calculated in the same structure without that carrier.", "At a charge of −1, it has 4 O at 2.17 Å, where Be had 4 O at 1.64 Å. At a charge of 0, with one unpaired electron and 69% of the atoms' spin on one O, it has 4 O at 2.08 to 2.18 Å, where Be had 4 O at 1.64 Å. At a charge of +1, with two unpaired electrons and 71% of the atoms' spin on two O, it has 4 O at 2.11 to 2.20 Å, where Be had 4 O at 1.64 Å.", "The defect's own relaxation in HSE06 gained 0.13 eV at +3, 0.85 eV at +1, 0.01 eV at 0 and 0.01 eV at −1. With self-interaction taken out, the study in r²SCAN traps a hole 2.66 eV from the valence-band top, at a charge of 0. Methods can differ by half an eV or more on such a carrier, even on one structure.", "At a charge of 0 the defect can capture an electron from the conduction-band bottom, which frees 7.95 eV. The atoms then move, by 1.8 amu^½ Å in mass-weighted distance, and give 1.44 eV to phonons, so the emission peaks at 6.51 eV. Of that relaxation, 0.43 eV is the correction for the cell's size, mostly for the ions' polarisation beyond it. The motion and its forces are only those within the cell. By the forces that set off that motion, the phonons' mean energy is 100 meV, and so the Huang–Rhys factor is 14. That makes the band 0.90 eV wide at half its height in the cold, and 0.92 eV at 300 K. The two states' parabolas cross 7.3 eV up, which is the classical barrier to capture without light. Any error in HSE06's gap passes into these energies. Stiff modes rule the phonons' mean energy, so the Huang–Rhys factor is a lower bound. This hybrid's light, as it's calculated here, wasn't checked against measurement.", "These further numbers aren't settled. States at a charge of +2 and +1 aren't counted, since a carrier is held only weakly or loosely, and a distortion that wasn't calculated might trap it. If they are counted, then by HSE06's own states, at +3, +2, +1, 0 and −1, (+2/+1) lies 0.36 eV above the valence-band top, and (+1/0) lies 1.17 eV above the valence-band top.", "HSE06 often makes so wide a gap too narrow, by a few tenths of an eV or, in the widest, by over 2 eV, so levels may lie further from one edge or both than is given, and one just inside the true gap may be missed.", "The search can miss holes that are trapped on separate anions, and the hybrid was given a further start for them only where its notes say so, on one choice of atoms. So a state with several holes may lie lower than any here, by some tenths of an eV or more, which would move or add levels on the valence band's side.", "A further hole began with its spin parallel to the others. "], "on DD-RSH-CAM": ["Our DFT code then relaxed the perfect cell and six of the defect's structures in DD-RSH-CAM, on the same lattice. The perfect cell's atoms hardly moved. The valence-band top and the gap of 11.66 eV are DD-RSH-CAM's by our DFT code for the crystal's own cell, whose atoms were relaxed likewise, but on a k-mesh and with its symmetry kept. That narrowed the gap by 0.01 eV. DD-RSH-CAM's share of exact exchange falls from 100% at short range to 34% at long range, which is the inverse of the crystal's electronic permittivity, and is half way between at 0.3 Å.", "At each structure's end our DFT code searched for a lower electronic state, with the net spin free. The atoms were held in that search, so it can miss a state that is lower only once they have moved. For the states that count it found none more than 0.03 eV lower.", "With r²SCAN, VASP also relaxed the states that are stable or nearly so in a larger supercell, of 224 atoms whose images lie 12.5 Å apart, and corrected them likewise. That changed their energies by −0.12 eV at 0 and −0.24 eV at −1. DD-RSH-CAM wasn't run in that cell, and its energies at those charges are given the same changes. A still larger cell might move a level by up to as much again, either way. Any other charge takes the change of the nearest one that was repeated without a trapped carrier. Where its own hole is spread and not trapped, that state takes the change of the one without it.", "As the Fermi level rises through the gap, the defect's charge goes from +2 to +1, then 0, then −1. (+2/+1) lies 1.91 eV above the valence-band top and 9.75 eV below the conduction-band bottom. (+1/0) lies 2.69 eV above the valence-band top and 8.97 eV below the conduction-band bottom. (0/−1) lies 3.15 eV above the valence-band top and 8.51 eV below the conduction-band bottom.", "Counting from the valence-band top, the study from r²SCAN's energies, in HSE06's gap of 9.6 eV, has (0/−1) at 2.66 eV. That puts (0/−1) 6.90 eV below HSE06's conduction-band bottom. That study's energy at a charge of 0 isn't plain r²SCAN's, whose self-interaction tends to spread a carrier. The trapped hole's energy is taken from its orbital, as calculated in the same structure without that carrier.", "At a charge of −1, it has 4 O at 2.17 Å, where Be had 4 O at 1.64 Å. At a charge of 0, with one unpaired electron and 79% of the atoms' spin on one O, it has 4 O at 2.07 to 2.18 Å, where Be had 4 O at 1.64 Å. At a charge of +1, with two unpaired electrons and 79% of the atoms' spin on two O, it has 4 O at 2.10 to 2.18 Å, where Be had 4 O at 1.64 Å. At a charge of +2, with one unpaired electron and 83% of the atoms' spin on three O, it has 4 O at 2.11 to 2.18 Å, where Be had 4 O at 1.64 Å.", "The defect's own relaxation in DD-RSH-CAM gained 0.31 eV at +3, 0.56 eV at +2, 0.71 eV at +1, 0.02 eV at 0 and 0.02 eV at −1. With self-interaction taken out, the study in r²SCAN traps a hole 2.66 eV from the valence-band top, at a charge of 0. Methods can differ by half an eV or more on such a carrier, even on one structure.", "At a charge of 0 the defect can capture an electron from the conduction-band bottom, which frees 8.51 eV. The atoms then move, by 1.7 amu^½ Å in mass-weighted distance, and give 1.60 eV to phonons, so the emission peaks at 6.91 eV. Of that relaxation, 0.44 eV is the correction for the cell's size, mostly for the ions' polarisation beyond it. The motion and its forces are only those within the cell. By the forces that set off that motion, the phonons' mean energy is 102 meV, and so the Huang–Rhys factor is 16. That makes the band 0.95 eV wide at half its height in the cold, and 0.97 eV at 300 K. The two states' parabolas cross 7.4 eV up, which is the classical barrier to capture without light. Any error in DD-RSH-CAM's gap passes into these energies. Stiff modes rule the phonons' mean energy, so the Huang–Rhys factor is a lower bound. This hybrid's light, as it's calculated here, wasn't checked against measurement.", "No starting structure put a second hole into the first one's distortion, so a state with two may lie lower than any here, which would deepen its level or add one.", "In our tests on oxides of Zn, Cd or main-group metals, DD-RSH-CAM's gap was usually wider than the measured one, in nine of them by 0.7 eV on average. So this gap may be too wide, and levels may lie nearer one edge or both than is given.", "The search can miss holes that are trapped on separate anions, and the hybrid was given a further start for them only where its notes say so, on one choice of atoms. So a state with several holes may lie lower than any here, by some tenths of an eV or more, which would move or add levels on the valence band's side."]}, "run_times": ["HSE06 single point, with a search for lower states, in our DFT code, 2 runs (104 atoms): 60 to 123 s each on 8 vCPUs (AMD EPYC).", "HSE06 relaxation, with a search for lower states, in our DFT code, 8 runs (104 atoms): 61 to 2,280 s each on 8 vCPUs (AMD EPYC, Intel Xeon).", "HSE06 band edges of the host in our DFT code, 2 runs (4 atoms): 5 to 6 s each on 16 vCPUs (AMD EPYC).", "HSE06 relaxation of the host's own cell in our DFT code (4 atoms): 7 s on 8 vCPUs (AMD EPYC).", "DD-RSH-CAM single point, with a search for lower states, in our DFT code, 2 runs (104 atoms): 94 to 230 s each on 8 vCPUs (AMD EPYC).", "DD-RSH-CAM relaxation, with a search for lower states, in our DFT code, 7 runs (104 atoms): 119 to 3,495 s each on 8 vCPUs (AMD EPYC, Intel Xeon).", "DD-RSH-CAM band edges of the host in our DFT code (4 atoms): 6 s on 16 vCPUs (AMD EPYC).", "DD-RSH-CAM relaxation of the host's own cell in our DFT code (4 atoms): 14 s on 8 vCPUs (AMD EPYC).", "DD-RSH-CAM band edges of the host in our DFT code (4 atoms): 28 s on 8 vCPUs (Intel Xeon).", "HSE06 single point of a reference in our DFT code, 2 runs (1 to 2 atoms): 10 to 16 s each on 8 vCPUs (AMD EPYC).", "r²SCAN single point, with a search for lower states, in our DFT code, 3 runs (104 atoms): 32 to 94 s each on 8 vCPUs (AMD EPYC, Intel Xeon).", "r²SCAN single point of a reference in our DFT code, 2 runs (1 to 2 atoms): 3 to 4 s each on 8 vCPUs (AMD EPYC)."]}